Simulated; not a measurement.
{"formula": "KHC3O2", "space_group": "P2_1/c", "property": "large polarons", "method": {"name": "r²SCAN, by Fröhlich's model and Feynman's solution of it, from the band masses, the Born charges and the vibrations at Γ", "program": "dft", "known_error": "In our tests on six simple semiconductors and halides, the electrons' coupling lay within 20% of the value that follows from measurements in five (listed by Devreese, arXiv:cond-mat/0004497) and was half of it in CuCl (whose measured phonon we took from memory), and holes, edges of d or f bands and compounds of Pb, Bi or Po weren't tested."}, "notes": ["Here k is in the reciprocal vectors of the cell that is given.", "The remaining notes are on the crystal's structure and ground state.", "The gap in r²SCAN is typically 20 to 30% too narrow, by our tests."], "values": {"electron_frohlich_coupling": null, "electron_polaron_binding_meV": null, "electron_polaron_mass_m_e": null, "hole_frohlich_coupling": null, "hole_polaron_binding_meV": null, "hole_polaron_mass_m_e": null, "mean_longitudinal_polar_phonon_meV": 34}, "structure": {"cell": {"a": 3.93, "b": 11.183, "c": 8.36, "beta": 103.4}, "sites": [["K", "4e", 0.2435, 0.1642, 0.46], ["H", "4e", 0.3204, 0.6546, 0.6852], ["C", "4e", 0.3001, 0.6055, 0.4348], ["C", "4e", 0.4025, 0.5894, 0.6053], ["C", "4e", 0.4057, 0.5103, 0.3226], ["O", "4e", 0.1316, 0.6951, 0.367], ["O", "4e", 0.3172, 0.5278, 0.17]], "relaxed_in": "r²SCAN", "starting_structure": "a measured one from the Crystallography Open Database"}, "ground_state": {"method": "r²SCAN", "program": "dft", "energy_above_hull_meV_per_atom": 223, "magnetic_order": "none"}, "notes_on_the_results": {"notes": ["ε∞ is 2.81 and ε₀ is 4.96, and 1/ε∞ − 1/ε₀, as a mean over directions, is 0.154. The longitudinal polar modes that screen most lie between 19 and 196 meV. One mean stands for them only roughly.", "Electrons, at Γ: their bands are flat in some direction, so they have no mass, and the model doesn't apply.", "Holes, at a point near k = (0.14, 0.06, −0.53): their bands are flat in some direction, so they have no mass, and the model doesn't apply."]}, "run_times": {"this_property": ["r²SCAN DFPT Γ-point phonons, permittivity and Born charges with their ground state (28 atoms, 48 k-points, further k-points of its own for the field's response): 71 s on 16 vCPUs (AMD EPYC).", "r²SCAN single point with band energies, 2 runs (28 atoms, 24 k-points): 15 s (bands at 105 k-points) and 29 s (bands at 393 k-points) on 16 vCPUs (AMD EPYC).", "r²SCAN single point with band energies (28 atoms, 24 k-points, bands at 1 k-point): 16 s on 4 vCPUs (AMD EPYC).", "Together these used 32 vCPU-minutes."]}}